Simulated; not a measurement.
{"formula": "CsLi4NbO5", "space_group": "P-1", "property": "relaxed structure and formation energy", "method": {"name": "r²SCAN", "program": "dft", "known_error": "On oxides and halides in our tests, it missed measured formation enthalpies by 0.07 eV per atom and volumes by 1% on average. Its competing phases and elements may have used any of our builds. Put on one zero, their energies agreed within 0.13 meV per atom in nine of ten, but about one magnetic run in fifty ended in another state."}, "notes": ["A learned potential took the relaxation's first steps, and DFT finished it. No distortion of lower symmetry was looked for, except any that an order of spins or orbitals brings, so the crystal may be unstable against one.", "The hull is built from a list of measured and predicted phases of these elements, in the same method. Most of those were relaxed by a learned potential and then loosely by DFT, which in a few left the potential's cell as it was.", "In our tests the cohesive energies of 22 transition metals missed by 0.4 eV per atom on average, and a compound carries its elements' errors in proportion.", "A label such as Li1 counts that element's sites, in the structure's order.", "The formation energy is relative to bcc Cs, bcc Li, bcc Nb and O₂ molecules.", "Our list of phases has no other structure of this formula, so none was compared.", "In a wide-gap oxide of Ti, V, Nb, Ta, Mo or W, the gap in r²SCAN is typically 0 to 15% below the measured edge of absorption, by our tests."], "structure": {"cell": {"a": 5.878, "b": 5.906, "c": 9.391, "alpha": 95.58, "beta": 99.65, "gamma": 119.73}, "sites": [["Cs", "2i", 0.1168, 0.2809, 0.3999], ["Li", "2i", 0.1041, 0.9089, 0.0736], ["Li", "2i", 0.1645, 0.5173, 0.1102], ["Li", "2i", 0.3993, 0.0796, 0.9105], ["Li", "2i", 0.4128, 0.9227, 0.316], ["Nb", "2i", 0.3368, 0.5107, 0.8271], ["O", "2i", 0.0449, 0.7412, 0.2462], ["O", "2i", 0.2405, 0.7312, 0.9586], ["O", "2i", 0.2813, 0.2729, 0.0242], ["O", "2i", 0.4073, 0.7202, 0.6866], ["O", "2i", 0.4486, 0.2741, 0.7501]], "relaxed_in": "r²SCAN", "before_relaxation": {"source": "a guess, made by putting other elements into another crystal's structure, and relaxing or resizing it with learned potentials", "space_group": "P-1", "cell": {"a": 5.871, "b": 5.909, "c": 9.304, "alpha": 94.93, "beta": 99.48, "gamma": 119.68}, "sites": [["Cs", "2i", 0.1193, 0.2851, 0.4045], ["Li", "2i", 0.1037, 0.9087, 0.0757], ["Li", "2i", 0.1619, 0.5133, 0.1095], ["Li", "2i", 0.4006, 0.0811, 0.9093], ["Li", "2i", 0.4077, 0.9133, 0.3186], ["Nb", "2i", 0.3396, 0.5161, 0.8258], ["O", "2i", 0.0408, 0.7338, 0.2488], ["O", "2i", 0.2405, 0.7328, 0.9585], ["O", "2i", 0.2808, 0.2728, 0.0244], ["O", "2i", 0.4141, 0.7313, 0.6856], ["O", "2i", 0.4516, 0.281, 0.7478]]}}, "values": {"formation_energy_eV_per_atom": -2.403, "energy_above_hull_meV_per_atom": 0, "cohesive_energy_eV_per_atom": 4.91, "band_gap_eV": 4.21, "gap_is_direct": true, "least_direct_gap_eV": 4.21, "density_g_per_cm3": 4.06, "volume_Å3_per_atom": 12.4, "magnetic_order": "none", "dimensions_of_bonding": 3, "is_polar": false, "nearest_neighbours_Å": {"Li–O": 1.83, "Nb–O": 1.85, "Cs–O": 3.04}, "neighbours": {"Cs": "10 O at 3.04 to 3.63 Å and 6 Li at 3.17 to 3.56 Å [1 more O at 3.81 Å]", "Li1": "4 O at 1.95 to 2.01 Å [LiO₄, with angles of 94 to 140°]", "Li2": "5 O at 1.96 to 2.18 Å [LiO₅ square pyramid]", "Li3": "4 O (2 at 1.93, 1 at 1.94 and 1 at 1.96 Å) [LiO₄, with angles of 93 to 145°]", "Li4": "3 O (1 at 1.83 and 2 at 1.84 Å) [LiO₃, with angles of 111, 116 and 118°]", "Nb": "6 O (5 at 1.85 to 2.09 and 1 at 2.40 Å) [NbO₆ octahedron, uneven bonds, angles 77 to 102°]", "O1": "3 Li (1 at 1.83, 1 at 1.97 and 1 at 2.18 Å), 1 Nb at 1.92 Å and 3 Cs (1 at 3.16, 1 at 3.37 and 1 at 3.60 Å)", "O2": "5 Li at 1.93 to 2.02 Å and 1 Nb at 2.05 Å", "O3": "4 Li at 1.93 to 2.04 Å and 2 Nb at 2.09 and 2.40 Å", "O4": "1 Li at 1.84 Å, 1 Nb at 1.85 Å and 3 Cs (1 at 3.04, 1 at 3.05 and 1 at 3.10 Å)", "O5": "3 Li (1 at 1.84, 1 at 1.96 and 1 at 2.08 Å), 1 Nb at 1.94 Å and 3 Cs (1 at 3.24, 1 at 3.27 and 1 at 3.55 Å)"}, "shortest_distances_of_other_pairs_Å": {"Li–Li": 2.36, "Li–Nb": 2.86, "Nb–Nb": 3.53, "Cs–Cs": 3.74, "Cs–Nb": 3.88}, "lowest_mixture_of_other_formulas": [{"formula": "Li8Nb2O9", "space_group": "P-1", "share_of_atoms": 0.576, "formation_energy_eV_per_atom": -2.539, "structure_is_from": "the Materials Project"}, {"formula": "Cs3NbO4", "space_group": "Pnma", "share_of_atoms": 0.242, "formation_energy_eV_per_atom": -2.375, "structure_is_from": "Alexandria"}, {"formula": "Li2O", "space_group": "Fm-3m", "share_of_atoms": 0.182, "formation_energy_eV_per_atom": -1.982, "structure_is_from": "the Materials Project"}], "energy_above_that_mixture_meV_per_atom": -5}, "notes_on_the_results": {"notes": ["Through its 3 to 5 O, each Li shares edges with 1 to 5 Li and 0 to 3 Nb, and corners with 2 to 7 Li (Li–O–Li 85 to 168°) and 0 to 4 Nb. Through its 6 O, Nb shares edges with 6 Li and 1 Nb, and corners with 8 Li. That count leaves out Cs.", "The relaxed crystal is itself among the listed phases, one built by analogy with a form of KLi₄NbO₅.", "No moments survive from a start with parallel spins.", "The band gap is direct, at Γ."]}, "run_times": {"relaxation_and_ground_state": ["The learned potential PET-MAD, first guess at the structure, which DFT may not use (22 atoms): 11 s on 4 vCPUs (Intel Xeon).", "r²SCAN single point, 2 runs (22 atoms): 5 s (40 k-points, spin-polarised) and 9 s (168 k-points) on 16 vCPUs (AMD EPYC).", "r²SCAN relaxation (22 atoms, 40 k-points, 8 steps): 14 s on 16 vCPUs (Intel Xeon).", "r²SCAN single point with band energies, 2 runs (22 atoms, 40 k-points): 5 s (bands at 15 k-points) and 30 s (bands at 144 k-points) on 16 vCPUs.", "Together these used 18 vCPU-minutes."]}}